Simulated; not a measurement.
{"formula": "ZrNi2P2", "space_group": "I4/mmm", "property": "surface energy and work function", "of": {"face": "(1 0 3)", "termination": "Ni, with P at 0.25 Å beneath it as cut"}, "method": {"name": "r²SCAN on a slab", "program": "dft", "known_error": "In our r²SCAN tests, work functions were 0.2 eV too low on average and up to 0.7 (37 faces of 16 crystals), and five elements' mean surface energies within 21% of measurement; compounds' are untested."}, "notes": ["The slab has no spin, so any moment that Ni would take up at the face is left out.", "The surface stress is rough: in our test on one face of a metal, it went from 0.8 to 1.9 N/m with the mesh and the thickness.", "The cut breaks 22.3 Zr–Ni (3.00 Å), 14.9 Zr–P (2.84 Å), 7.4 Ni–Ni (2.61 Å), 7.4 Ni–P (2.23 Å), 3.7 P–P (2.24 Å) and 3.7 Zr–Zr (3.69 Å) bonds per nm², for the two new faces together.", "The slab is bare and stoichiometric. A learned potential (PET-OMat) chose its cut and starting positions, from which r²SCAN relaxed it. A reconstruction may have been missed, and no other thickness was tried.", "The remaining notes are on the crystal's structure and ground state.", "A real form can lie above another if it is made at high pressure or temperature. DFT can also misrank two forms, as r²SCAN puts rutile above anatase, and hcp Co above bcc."], "caution": "The crystal's structure or ground state is in some doubt; see the notes after the results.", "structure": {"cell": {"a": 3.695, "c": 9.447}, "sites": [["Zr", "2a", 0, 0, 0], ["Ni", "4d", 0, 0.5, 0.25], ["P", "4e", 0, 0, 0.3813]], "relaxed_in": "r²SCAN", "starting_structure": "a calculated one from the Materials Project", "slab": {"atoms": 30, "thickness_A": 14.4, "surface_cell": {"a": 3.69, "b": 7.51, "gamma": 104.2}}}, "values": {"surface_energy_J_per_m2": 0.86, "work_function_eV": 4.39, "tensile_surface_stress_averaged_over_directions_N_per_m": 3.3, "outer_atoms_move_out_from_slab_middle_A": {"Ni": -0.31}}, "ground_state": {"method": "r²SCAN", "program": "dft", "energy_above_hull_meV_per_atom": 101, "magnetic_order": "none"}, "notes_on_the_results": {"notes": ["The remaining notes are on the crystal's structure and ground state.", "Another structure of this formula, one from Alexandria in space group P-3m1, lies 92 meV per atom below the crystal."]}, "run_times": {"this_property": ["The learned potential PET-OMat, first guess at the structure, which DFT may not use (5 atoms): 10 s on 4 vCPUs (AMD EPYC).", "The learned potential PET-OMat, screening and relaxations of candidate slabs, 3 runs (at most 112 atoms): from 33 s (1 face) to 2.7 min (12 faces) on 16 vCPUs (AMD EPYC), summing to 4.3 min.", "r²SCAN relaxation in a fixed cell, 4 runs (cell with vacuum): from 29 s (25 atoms, 100 k-points, 5 steps) to 56 s (25 atoms, 100 k-points, 8 steps) on 16 vCPUs (AMD EPYC), summing to 2.9 min.", "r²SCAN single point, 5 runs: from 29 s (10 atoms, 1,680 k-points) to 59 s (25 atoms, 225 k-points, cell with vacuum) on 16 vCPUs (AMD EPYC), summing to 3.7 min.", "r²SCAN single point, 2 runs (5 atoms): 38 s (4,275 k-points) and 58 s (3,360 k-points) on 4 vCPUs (AMD EPYC).", "Together these used 3.0 vCPU-hours.", "These runs were for 4 cuts of its faces together."]}}